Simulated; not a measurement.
{"formula": "TiV6Ga", "space_group": "Amm2", "property": "magnetic moments under pressure", "method": {"name": "r²SCAN, from cells of slightly less and more volume with the shape and atoms relaxed, at 0 K", "program": "dft", "known_error": "In our tests of r²SCAN on three strongly magnetic metals, the net moment's fall with pressure was within 12% of the measured one in two of them, but three times too small in YFe₂, and in 29 crystals whose d ln m/d ln V was 1 or more, another meta-GGA found no magnetic order in half, and typically differed by a factor of two in the rest."}, "notes": ["r²SCAN can give V, Cr or Mn moments that are too large, or that the real metal lacks, and may then make it far too soft. In one test, on ten metals in which a third or more of the atoms were of those elements and had at least 1 μB, three bulk moduli were 24 to 43% below the measured ones, and the rest within 18%.", "The remaining notes are on the crystal's structure and ground state.", "r²SCAN can give a metal moments that are too large, or that the real one lacks, and can choose the wrong order."], "caution": "Some of these results are doubtful; see the notes after them.", "structure": {"cell": {"a": 4.237, "b": 6.14, "c": 8.681}, "sites": [["Ti", "2a", 0, 0, 0], ["V", "2a", 0, 0, 0.4884], ["V", "2b", 0.5, 0, 0.7498], ["V", "4d", 0, 0.2244, 0.7461], ["V", "4e", 0.5, 0.2392, 0.4974], ["Ga", "2b", 0.5, 0, 0.2443]], "relaxed_in": "r²SCAN", "starting_structure": "a calculated one from the Alexandria database"}, "values": {"log_moment_slope_with_log_volume": 3.89, "hydrostatic_bulk_modulus_GPa": 135}, "ground_state": {"method": "r²SCAN", "program": "dft", "energy_above_hull_meV_per_atom": 65, "magnetic_order": "antiferromagnetic"}, "notes_on_the_results": {"notes": ["With 2% less and more volume (steps of 0.02 in ln V), and the shape and atoms relaxed, in the same magnetic order, the pressure changes by +2.78 and −2.63 GPa, which is a bulk modulus of 135 GPa. Each 1% of volume changes a by 0.38%, b by 0.27% and c by 0.36%.", "The integral of the spin density's size, which is 0.77 μB per atom, changes by −8.27% when squeezed and by +7.29% when stretched, so d ln m/d ln V is 3.89.", "Its elastic constants didn't settle whether the structure is mechanically stable, and these results are for it with its symmetry kept."]}, "run_times": {"this_property": ["r²SCAN relaxation in a fixed cell, 8 runs (8 atoms, 768 k-points, spin-polarised): from 79 s (2 steps) to 4.1 min (4 steps) on 16 vCPUs, summing to 18 min."]}}